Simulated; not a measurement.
{"formula": "Ti4Co7Sn6", "space_group": "R-3m", "property": "magnetic ground state among collinear orders", "method": {"name": "r²SCAN", "program": "dft", "known_error": "On metals of V to Ni other than oxides and halides in our tests, it told rightly whether a magnet has a net moment or is an antiferromagnet in 82 of 96, made strong magnets' net moments 14% too large on average, and gave moments to 13 of 22 that have no magnetic order. Its competing phases and elements may have used any of our builds. Put on one zero, their energies agreed within 0.13 meV per atom in nine of ten, but about one magnetic run in fifty ended in another state."}, "notes": ["The moments are spins alone, and a site's is that within a sphere whose radius is about 0.4 of its atom's shortest bond.", "A label such as Ti2 counts that element's sites, in the structure's order.", "The values with spin–orbit coupling rest on a further run, with no atom moved and the spins started along c. All the others leave it out.", "r²SCAN puts the magnetic metals Cr, Fe and Co too low in energy beside many of their compounds, so one that has been made can seem unstable, most of all where that element is among its competing phases. r²SCAN puts grey tin, the reference for Sn, about 0.1 eV per atom too far below white tin, the metal (against the real difference in Mehl et al., arXiv:2010.07168). So a metal's formation energy can be about 0.1 eV too high for each Sn atom, as our fit to measured intermetallics also finds, with a wide scatter. That changes its energy above the hull only where elemental Sn is a competing phase.", "Plain r²SCAN's moments in the antiferromagnetic metals that we tested were about right where the measured ones are large, but 1 to 2 μB too high where those are about 2 μB or less. Plain r²SCAN also gives moments, small or large, to many metals that have no magnetic order."], "caution": "Some of these results are doubtful; see the notes after them.", "values": {"magnetic_order": "antiferromagnetic", "kind_of_order_is_decided_in_this_method": true, "net_moment_μB_per_formula_unit": 0.0, "site_moments_μB": {"Ti2": [0.33, -0.33], "Ti1": [0.07, -0.07], "Co1": [0.58, -0.58], "Co3": [1.41, -1.41]}, "with_spin_orbit": {"sizes_of_spin_moments_μB": {"Ti": {"from": 0.07, "to": 0.34}, "Co": {"from": 0.0, "to": 1.4}}}, "without_it_on_the_same_k_points": {"sizes_of_spin_moments_μB": {"Ti": {"from": 0.07, "to": 0.34}, "Co": {"from": 0.0, "to": 1.41}}}, "list_of_orders": [{"order": "parallel spins", "energy_meV_per_magnetic_atom": 0}, {"order": "spins opposed in 2/3 of the Co–Co pairs at 2.88 Å (1.5 μB on only 6/7 of the Co)", "energy_meV_per_magnetic_atom": 16.5}, {"order": "spins opposed in 1/4 of the Co–Co pairs at 2.88 Å (1.5 μB on only 6/7 of the Co)", "energy_meV_per_magnetic_atom": 21}, {"order": "spins opposed in 1/3 of the Co–Co pairs at 2.88 Å (1.4 μB on only 6/7 of the Co)", "energy_meV_per_magnetic_atom": 21}, {"order": "spins opposed in all of the Co–Co pairs at 2.88 Å (1.4 μB on only 6/7 of the Co)", "energy_meV_per_magnetic_atom": 54}]}, "structure": {"cell": {"a": 11.423, "c": 14.432}, "sites": [["Ti", "6c", 0, 0, 0.2178], ["Ti", "18h", 0.1636, 0.8364, 0.5651], ["Co", "3a", 0, 0, 0], ["Co", "3b", 0, 0, 0.5], ["Co", "36i", 0.011, 0.2498, 0.2377], ["Sn", "18h", 0.0964, 0.9036, 0.3863], ["Sn", "18h", 0.1095, 0.8905, 0.9116]], "relaxed_in": "r²SCAN", "starting_structure": "a guess, made by putting other elements into a known structure and scaling its cell"}, "ground_state": {"method": "r²SCAN", "program": "dft", "energy_above_hull_meV_per_atom": 258}, "notes_on_the_results": {"notes": ["By their coarse meshes of k-points, the list's energies can be several meV off.", "The crystal's relaxation began in space group Im-3m with 17 atoms in the primitive cell, and didn't keep that symmetry.", "Spins are parallel out to 2.60 Å, and opposed in all of the Co3–Co3 pairs at 2.78 Å and in none at 2.98 Å. The spins form (001) layers 1.4 to 2.1 Å apart, three up and three down. In the usual cubic axes of the undistorted crystal, they are (111) layers.", "This is the lowest state found from nine collinear starts. The list's distances and energies, per magnetic atom, are from rougher runs with fewer k-points, on the structure relaxed from parallel spins. The order that ends lowest has 1/4 at 2.88 Å and half at 4.55 Å opposed. With the two compared states relaxed and with the full k-points, this state lies 16.7 meV per magnetic atom below parallel spins. The list leaves out further states, from +37 up. The atoms that count as magnetic here are 93% of the Co.", "This order ends lower than any in the list, after a relaxation that strains the crystal by up to 2.4% and shifts atoms by up to 0.45 Å."]}}